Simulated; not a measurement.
{"formula": "HfTaZn4", "space_group": "F-43m", "property": "a calculation that gave no result", "of": {"calculation": "magnetocrystalline anisotropy", "settings": {"functional": "r2SCAN", "self-consistent": false}}, "method": {"name": "magnetocrystalline anisotropy, for the crystal as relaxed in r²SCAN", "program": "dft"}, "notes": ["The remaining notes are on the crystal's structure and ground state.", "The magnetic orders were compared without spin–orbit coupling, which is strong on Ta, and can change which is lowest.", "r²SCAN can give a metal moments that are too large, or that the real one lacks, and can choose the wrong order."], "caution": "The crystal's structure or ground state is in some doubt; see the notes after the results.", "structure": {"cell": {"a": 7.164}, "sites": [["Hf", "4a", 0, 0, 0], ["Ta", "4c", 0.25, 0.25, 0.25], ["Zn", "16e", 0.6246, 0.6246, 0.6246]], "relaxed_in": "r²SCAN", "starting_structure": "a calculated one from the Alexandria database"}, "ground_state": {"method": "r²SCAN", "program": "dft", "energy_above_hull_meV_per_atom": 30, "magnetic_order": "antiferromagnetic"}, "notes_on_the_results": {"notes": ["The anisotropy is not settled, since the spins' response to spin–orbit coupling could not be solved.", "The remaining notes are on the crystal's structure and ground state.", "In its magnetic order, a distortion strains the crystal by up to 0.7% and shifts atoms by up to 0.02 Å, which is averaged out in the structure that is given."]}, "run_times": {"this_calculation": ["r²SCAN single point with force-theorem magnetic anisotropy, stopped by an error (12 atoms, 256 k-points, spin-polarised): 96 s on 16 vCPUs (Intel Xeon)."]}}